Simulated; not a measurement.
{"formula": "La2CuInS5", "space_group": "Cmc2_1", "property": "Bader charges", "method": {"name": "r²SCAN, with Bader's analysis of the density", "program": "our DFT code", "known_error": "In our tests on over 100 crystals, our DFT code's and VASP's mean charges of an element differed by 0.01 e in the median, and by about 0.3 e at most, in perchlorates, where our DFT code's match a calculation with all the electrons."}, "notes": ["Sites are numbered by element in the order of the structure's list, and are given only where an element's atoms differ by 0.05 e or more.", "A Bader charge is not an oxidation state: in a salt it's usually smaller, and in an alloy it also counts how the atoms share the space.", "Our own script averages the atoms' charges, and gives any maximum of the density on a bond between two like atoms of a non-metal or metalloid to those atoms.", "The remaining notes are on the crystal's structure and ground state.", "r²SCAN puts Cu's and Ag's filled d levels too high, so such a compound's gap is typically 0.6 to 1.1 eV too narrow, and can close."], "caution": "The crystal's structure or ground state is in some doubt; see the notes after the results.", "structure": {"cell": {"a": 3.96, "b": 16.646, "c": 11.745}, "sites": [["La", "4a", 0, 0.1114, 0], ["La", "4a", 0, 0.1233, 0.3857], ["Cu", "4a", 0, 0.4991, 0.7077], ["In", "4a", 0, 0.1922, 0.6852], ["S", "4a", 0, 0.0423, 0.6334], ["S", "4a", 0, 0.2901, 0.0308], ["S", "4a", 0, 0.3019, 0.3372], ["S", "4a", 0, 0.3532, 0.6877], ["S", "4a", 0, 0.4984, 0.4019]], "relaxed_in": "r²SCAN", "starting_structure": "a calculated one from the Alexandria database"}, "values": {"mean_charges_e": {"La": 1.91, "Cu": 0.49, "In": 1.41, "S": -1.14}, "charges_of_unlike_sites_e": {"S1": -1.04, "S2": -1.15, "S3": -1.12, "S4": -1.22, "S5": -1.19}, "mean_basin_volumes_Å3": {"La": 20.4, "Cu": 13.1, "In": 15.6, "S": 24.8}}, "ground_state": {"method": "r²SCAN", "program": "our DFT code", "energy_above_hull_meV_per_atom": 40, "magnetic_order": "none"}, "notes_on_the_results": {"notes": ["The remaining notes are on the crystal's structure and ground state.", "The crystal lies 40 meV per atom above another structure of this formula, one from the Materials Project in space group Pnma."]}, "run_times": {"this_property": ["Our DFT code, r²SCAN single point with Bader charges (18 atoms, 120 k-points): 81 s on 4 vCPUs (AMD EPYC)."]}}